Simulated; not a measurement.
{"formula": "Ba4Zn3F14", "space_group": "P-62m", "property": "Seebeck coefficient against doping and temperature", "of": {"carriers": "electrons"}, "method": {"name": "Boltzmann equation at a constant relaxation time, on r²SCAN's bands with spin–orbit coupling", "program": "The DFT code and BoltzTraP2 26.3.1", "known_error": "In our only tests with gaps over 1 eV in r²SCAN, on three oxides and TiCoSb, whose gaps reach 2.2 eV, it fell short of all 14 measured coefficients, typically by a third."}, "notes": ["BoltzTraP2 interpolated the bands from 31 k-points that symmetry leaves distinct, and misses further points near the edges by about 1 meV.", "Each mass is that of one parabolic band with as many electrons and the same conductivity or Seebeck coefficient.", "The values without an axis are for grains of all orientations side by side.", "While one sign of carrier conducts, the coefficient depends on how the relaxation time changes with energy, and not on its length. The second set of values has scattering in proportion to the density of states, which in doped crystals missed measurements by more, nearly always falling short, and sometimes had the wrong sign.", "The highest power factor is sought among the dopings of 10¹⁷ to 10²¹ per cm³ that give the coefficient the carriers' own sign, and leave the Fermi level within 0.5 eV of the gap.", "Doping only moves the Fermi level in the static crystal's bands, which is crude at 10²¹ per cm³. Phonon drag and polarons are left out, and whether the crystal can be so doped or so heated isn't calculated.", "The remaining notes are on the crystal's structure and ground state.", "The gap of a halide in r²SCAN is typically 25 to 35% too narrow, by our tests."], "caution": "Some of these results are doubtful; see the notes after them.", "structure": {"cell": {"a": 7.09, "c": 7.428}, "sites": [["Ba", "2c", "1/3", "2/3", 0], ["Ba", "2e", 0, 0, 0.2431], ["Zn", "3g", 0.4729, 0, 0.5], ["F", "2d", "1/3", "2/3", 0.5], ["F", "3f", 0.73, 0, 0], ["F", "3g", 0.7503, 0, 0.5], ["F", "6i", 0.3947, 0, 0.2477]], "relaxed_in": "r²SCAN", "starting_structure": "a guess, made by putting other elements into another crystal's structure, and relaxing or resizing it with learned potentials"}, "values": {"net_doping_per_cm3": [1e+18, 1e+19, 1e+20, 1e+21], "seebeck_coefficient_microvolt_per_K": {"300 K": [-425, -233, -80, null], "600 K": [-516, -320, -141, null], "900 K": [-569, -372, -185, -56]}, "seebeck_coefficient_with_scattering_by_density_of_states_microvolt_per_K": {"300 K": [-374, -187, -52, null], "600 K": [-465, -270, -99, null], "900 K": [-516, -319, -136, -17]}, "seebeck_coefficient_by_axis_microvolt_per_K": {"a": {"300 K": [-425, -233, -81, null], "600 K": [-517, -321, -143, null], "900 K": [-573, -376, -189, -66]}, "c": {"300 K": [-424, -231, -78, null], "600 K": [-512, -316, -136, null], "900 K": [-561, -364, -175, -17]}}, "conductivity_over_relaxation_time_1e18_per_ohm_m_s": {"300 K": [0.047, 0.47, 4.5, null], "600 K": [0.045, 0.45, 4.3, null], "900 K": [0.043, 0.43, 4.1, 31]}, "conductivity_over_relaxation_time_by_axis_1e18_per_ohm_m_s": {"a": {"300 K": [0.048, 0.48, 4.6, null], "600 K": [0.047, 0.47, 4.5, null], "900 K": [0.045, 0.45, 4.4, 37]}, "c": {"300 K": [0.044, 0.44, 4.1, null], "600 K": [0.042, 0.41, 3.9, null], "900 K": [0.039, 0.39, 3.7, 20]}}, "fermi_level_above_the_conduction_band_bottom_eV": {"300 K": [-0.06, 0.0, 0.12, null], "600 K": [-0.18, -0.06, 0.11, null], "900 K": [-0.32, -0.14, 0.08, 0.5]}, "conductivity_mass_in_electron_masses": {"300 K": [0.6, 0.6, 0.63, null], "600 K": [0.63, 0.63, 0.65, null], "900 K": [0.66, 0.66, 0.68, 0.91]}, "seebeck_mass_in_electron_masses": {"300 K": [0.59, 0.59, 0.6, null], "600 K": [0.59, 0.59, 0.6, null], "900 K": [0.6, 0.6, 0.6, 0.63]}, "highest_power_factor_over_relaxation_time_1e10_W_per_m_K2_s": {"300 K": 3.2, "600 K": 8.6, "900 K": 15}, "doping_at_that_power_factor_per_cm3": {"300 K": 4e+19, "600 K": 1e+20, "900 K": 2e+20}, "seebeck_coefficient_at_that_power_factor_microvolt_per_K": {"300 K": -129, "600 K": -136, "900 K": -144}, "gap_of_these_bands_eV": 5.7}, "ground_state": {"method": "r²SCAN", "program": "dft", "energy_above_hull_meV_per_atom": 16, "magnetic_order": "none"}, "notes_on_the_results": {"notes": ["The bands have a gap of 5.70 eV, against a gap of 5.71 eV without spin–orbit coupling.", "Within 0.3 eV of their bottom, the conduction bands have minima at Γ (one valley).", "A null Seebeck coefficient at one doping is where the Fermi level would lie over 0.5 eV beyond the gap, which wasn't calculated."]}, "run_times": {"this_property": ["r²SCAN+SOC single point with band energies, 2 runs (21 atoms, 48 k-points): 16 s (bands at 18 k-points) and 33 s (bands at 41 k-points) on 16 vCPUs (AMD EPYC).", "BoltzTraP2, band interpolation and Boltzmann transport (21 atoms, 32 bands, 31 irreducible k-points): 7 s on 4 vCPUs (AMD EPYC).", "BoltzTraP2, band interpolation and search for valleys (21 atoms, 32 bands, 31 irreducible k-points): 2 s on 4 vCPUs (AMD EPYC).", "Together these used 14 vCPU-minutes."]}}